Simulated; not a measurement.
{"material": "amorphous SiO₂/largely crystalline HfO₂ with an oxide layer of 75% Sn and 25% Ca", "family": "dipole layers between amorphous silica and largely crystalline hafnia", "design": {"dopant": "Ca", "codopant": "Sn", "share": 75}, "added_cations_1e14_per_cm2": {"Ca": 1.81, "Sn": 5.44}, "method": "Learned potentials made this structure. NEP89 quenched the two films, and PET-MAD relaxed them, and then, with every mass set to 25 u, melted the middle of the stack at 5000 K, held it at 3200 K for 4.5 ps, cooled it to 1400 K in 9 ps and then to 100 K, and relaxed it. r²SCAN at 500 eV (PAW, Γ point, dipole correction) then relaxed it for up to 12 steps, towards 0.12 eV/Å. Atoms tagged 0 stayed where the potentials put them, and those tagged 2 moved as one body. The undoped stacks' and crystalline oxides' values were calculated beforehand in the DFT code, with the same PAW files. A threshold shift is the vacuum step of a blank, which is the same stack with a layer of HfO₂, less this stack's.", "check_against_measurements": "This method missed its check: for six elements, differences between mean shifts were 0.32 V off, where 0.25 was allowed and predicting no change gives 0.44. That supports a large change's direction, and not its size. The other quantities are unchecked. No measured shift was compared for Ca. No measured shift was compared for Sn.", "limits": "There is no silicon channel, gate metal or fixed charge, and the layer was put at the interface by hand. The potentials have no explicit long-range electrostatics. PET-MAD's energies favour large dipoles more than r²SCAN's do, so it probably exaggerates differences between layers. The slab's free faces can set its gap. The melt's height is fixed by an assumed volume for each oxide, which the added thickness mostly repeats.", "note": "This is one small glass. Its step scatters from glass to glass by 0.6 to 1.2 V, depending on the layer, so only the mean of many is a prediction. A state's shares are as the DFT code divides it among the atoms, and another division would give other shares.", "zero_of_the_shifts": "The blank only adds HfO₂ to HfO₂, which should shift nothing, yet its vacuum step lies 0.26 ± 0.05 V from that of the stack with no layer, for an unknown cause. So the zero of these shifts is unsure by about that much, and those from the blank were mostly more negative than the measured ones. This layer's mean shift is negative from the blank and positive from the stack with no layer, so the calculation doesn't show which way it moves a threshold.", "threshold_shift_of_all_cells_V": {"mean": -0.205, "standard_error": 0.081, "cells": 120, "mean_from_the_stack_with_no_layer": 0.043}, "r2SCAN": {"vacuum_step_hafnia_less_silica_eV": -2.475, "slab_gap_eV": 1.003, "highest_filled_state_shares": {"O": 0.95, "Si": 0.04, "Hf": 0.0, "Sn": 0.0, "Ca": 0.01}, "lowest_empty_state_shares": {"O": 0.55, "Si": 0.02, "Hf": 0.02, "Sn": 0.41, "Ca": 0.0}, "threshold_shift_V": 0.982, "largest_force_left_eV_per_angstrom": 0.087, "dopants": {"Ca": {"effective_coordination_number": 3.51, "oxygen_bond_angstrom": 2.265, "share_of_its_oxygens_on_Si": 0.38, "share_of_its_oxygens_on_Hf": 0.5}, "Sn": {"effective_coordination_number": 4.54, "oxygen_bond_angstrom": 2.001, "share_of_its_oxygens_on_Si": 0.2, "share_of_its_oxygens_on_Hf": 0.6}}, "Si_O_Si_bridges": 45, "oxygens_on_one_Si": 6, "O_O_bonds": 0}, "HSE06_on_that_structure": {"vacuum_step_hafnia_less_silica_eV": -2.623, "slab_gap_eV": 2.091}, "structure_from_the_learned_potentials": {"cell_angstrom": [10.5, 10.5, 29.0], "elements": "O Si Si O O Si Si O O Si O O Si O O O O O Si O O O O O O O O O Si O O Si O O O Si Si O O O Si O O O Si O O Si O O Si Si Si O Si O O O O Si O O Si Si Si O Si Si O O O O Hf Hf O Hf Hf O O O Hf Hf O O O O O O O O O O Hf O O O Hf Hf Hf O O O O O O Hf O Hf O O O O O O O O O Hf Hf Hf O O O Hf O O O Hf O O Hf Hf Hf O O Hf O O Hf O O Hf O Hf O O O O O O O O Sn O O Sn Sn Sn O O Ca O Ca Sn O Sn", "tags": "1000101111101001001100001010101011101111000010000101110001101010001001101211121122121222121222211212211122211212112222212111111212112122221111221111111111111111111111", "positions_angstrom": [[10.318, 0.1, 9.857], [2.773, 7.508, 5.978], [5.548, 6.995, 6.782], [3.584, 1.217, 7.723], [2.593, 1.453, 10.07], [3.217, 6.475, 8.488], [9.49, 5.742, 10.361], [2.63, 2.958, 12.203], [4.414, 10.12, 9.893], [4.551, 9.798, 11.498], [8.302, 2.452, 9.242], [2.497, 7.604, 7.577], [2.438, 1.431, 11.677], [8.548, 8.969, 5.82], [0.393, 4.509, 6.556], [10.185, 8.903, 11.846], [6.854, 7.806, 7.294], [10.115, 5.268, 8.919], [3.969, 1.066, 9.266], [4.494, 8.16, 11.651], [9.142, 8.653, 8.39], [6.147, 5.694, 6.02], [2.276, 0.732, 5.59], [8.913, 0.657, 7.357], [0.234, 6.281, 11.284], [10.33, 0.14, 5.212], [0.959, 0.876, 12.144], [8.212, 4.478, 7.263], [10.282, 10.48, 11.464], [4.796, 1.503, 5.44], [9.209, 4.282, 11.023], [2.027, 4.667, 6.51], [3.032, 6.688, 10.046], [8.87, 0.4, 12.111], [5.162, 2.081, 9.654], [0.05, 9.358, 8.81], [5.394, 3.674, 9.48], [3.478, 0.3, 12.241], [5.99, 10.078, 12.182], [2.035, 7.92, 12.114], [6.69, 4.342, 6.721], [7.545, 0.778, 5.096], [4.416, 7.71, 5.825], [2.776, 3.269, 6.1], [8.34, 1.644, 12.978], [5.593, 3.934, 7.863], [2.401, 5.958, 5.542], [9.656, 5.201, 7.372], [9.346, 6.672, 6.761], [7.638, 2.615, 11.951], [8.824, 0.057, 5.825], [3.789, 4.138, 12.064], [0.702, 7.797, 11.222], [0.902, 8.293, 9.682], [1.202, 10.078, 5.918], [2.55, 5.073, 7.998], [4.798, 6.534, 8.142], [8.329, 6.801, 10.334], [4.227, 4.242, 10.484], [6.364, 1.635, 5.853], [6.715, 4.239, 10.183], [6.475, 1.238, 7.436], [8.006, 3.352, 10.552], [3.366, 1.736, 6.207], [7.773, 1.135, 8.419], [0.888, 9.844, 7.508], [3.3, 7.065, 11.584], [8.456, 7.984, 7.086], [6.737, 3.186, 5.608], [3.395, 5.683, 12.417], [7.435, 0.011, 9.483], [1.851, 8.677, 5.324], [4.616, 3.182, 19.686], [4.572, 2.159, 23.478], [8.085, 4.669, 18.244], [8.051, 3.294, 19.693], [0.96, 8.616, 19.788], [2.821, 1.011, 23.902], [3.52, 1.766, 15.531], [0.431, 9.498, 17.991], [2.819, 10.076, 22.375], [6.324, 10.075, 22.373], [0.654, 9.444, 14.88], [4.571, 3.412, 21.896], [4.166, 6.874, 18.713], [6.324, 8.702, 23.843], [9.822, 8.701, 23.854], [8.082, 8.664, 21.891], [2.804, 7.084, 16.338], [2.819, 6.263, 23.903], [9.831, 7.344, 20.036], [4.572, 0.687, 22.087], [9.819, 4.821, 22.379], [8.071, 5.94, 22.083], [6.322, 1.01, 23.901], [2.818, 9.423, 20.192], [8.082, 8.431, 19.812], [4.571, 7.41, 23.475], [2.866, 5.511, 17.823], [1.063, 8.664, 21.891], [8.074, 3.414, 21.894], [9.813, 9.941, 20.208], [6.364, 7.271, 20.007], [6.368, 2.035, 19.987], [1.07, 0.691, 22.086], [2.818, 4.823, 22.381], [4.57, 5.937, 22.088], [1.081, 3.391, 19.754], [6.309, 4.545, 20.212], [6.323, 3.452, 23.849], [2.408, 2.073, 19.077], [8.073, 0.69, 22.083], [5.981, 7.027, 16.728], [4.579, 8.966, 14.679], [1.07, 3.412, 21.899], [2.817, 8.703, 23.843], [6.321, 6.262, 23.902], [8.073, 2.157, 23.476], [6.321, 4.824, 22.378], [6.324, 5.923, 18.457], [4.572, 8.662, 21.891], [7.153, 1.245, 14.032], [1.437, 7.044, 18.638], [6.28, 0.499, 18.556], [8.043, 9.799, 18.298], [0.864, 1.426, 16.832], [9.81, 4.61, 20.227], [8.073, 7.41, 23.474], [8.996, 0.584, 16.189], [9.817, 3.45, 23.853], [9.672, 0.581, 18.254], [2.903, 1.115, 17.262], [1.068, 7.411, 23.476], [6.332, 3.469, 15.832], [9.818, 6.258, 23.903], [9.822, 10.072, 22.376], [9.821, 1.006, 23.904], [1.069, 5.938, 22.087], [4.631, 8.421, 19.846], [10.193, 7.035, 16.632], [4.668, 1.675, 18.182], [9.904, 6.015, 18.477], [2.821, 3.452, 23.854], [1.07, 2.157, 23.481], [9.587, 2.109, 13.962], [4.824, 3.722, 13.247], [6.243, 0.235, 16.297], [2.816, 9.643, 16.877], [7.789, 8.747, 14.237], [3.15, 4.53, 16.116], [9.906, 2.139, 19.498], [4.73, 4.478, 18.194], [4.456, 3.469, 15.175], [7.852, 1.903, 17.996], [6.297, 9.818, 20.272], [0.12, 0.798, 15.075], [7.374, 1.831, 15.995], [4.437, 8.292, 16.513], [0.982, 4.576, 18.128], [2.861, 4.477, 20.172], [7.633, 8.843, 10.807], [5.052, 9.373, 18.141], [8.16, 8.139, 16.258], [6.246, 9.852, 14.195], [8.116, 7.094, 18.268], [1.216, 8.327, 16.478]]}, "structure_after_r2SCAN": {"cell_angstrom": [10.5, 10.5, 29.0], "elements": "O Si Si O O Si Si O O Si O O Si O O O O O Si O O O O O O O O O Si O O Si O O O Si Si O O O Si O O O Si O O Si O O Si Si Si O Si O O O O Si O O Si Si Si O Si Si O O O O Hf Hf O Hf Hf O O O Hf Hf O O O O O O O O O O Hf O O O Hf Hf Hf O O O O O O Hf O Hf O O O O O O O O O Hf Hf Hf O O O Hf O O O Hf O O Hf Hf Hf O O Hf O O Hf O O Hf O Hf O O O O O O O O Sn O O Sn Sn Sn O O Ca O Ca Sn O Sn", "tags": "1000101111101001001100001010101011101111000010000101110001101010001001101211121122121222121222211212211122211212112222212111111212112122221111221111111111111111111111", "positions_angstrom": [[10.344, 0.107, 9.858], [2.773, 7.508, 5.978], [5.548, 6.995, 6.782], [3.584, 1.217, 7.723], [2.569, 1.471, 10.064], [3.217, 6.475, 8.488], [9.498, 5.731, 10.362], [2.616, 2.98, 12.192], [4.378, 10.124, 9.866], [4.524, 9.82, 11.465], [8.292, 2.479, 9.199], [2.497, 7.604, 7.577], [2.42, 1.453, 11.668], [8.548, 8.969, 5.82], [0.393, 4.509, 6.556], [10.166, 8.906, 11.841], [6.854, 7.806, 7.294], [10.115, 5.268, 8.919], [3.948, 1.084, 9.263], [4.48, 8.186, 11.645], [9.142, 8.653, 8.39], [6.147, 5.694, 6.02], [2.276, 0.732, 5.59], [8.913, 0.657, 7.357], [0.234, 6.271, 11.297], [10.33, 0.14, 5.212], [0.944, 0.889, 12.159], [8.212, 4.478, 7.263], [10.274, 10.481, 11.46], [4.796, 1.503, 5.44], [9.199, 4.27, 11.01], [2.027, 4.667, 6.51], [3.03, 6.701, 10.044], [8.88, 0.419, 12.125], [5.141, 2.096, 9.671], [0.05, 9.358, 8.81], [5.379, 3.686, 9.468], [3.464, 0.322, 12.223], [5.967, 10.124, 12.119], [2.021, 7.938, 12.096], [6.69, 4.342, 6.721], [7.545, 0.778, 5.096], [4.416, 7.71, 5.825], [2.776, 3.269, 6.1], [8.296, 1.687, 12.912], [5.593, 3.934, 7.863], [2.401, 5.958, 5.542], [9.656, 5.201, 7.372], [9.346, 6.672, 6.761], [7.579, 2.61, 11.866], [8.824, 0.057, 5.825], [3.774, 4.161, 12.026], [0.679, 7.794, 11.22], [0.881, 8.278, 9.681], [1.202, 10.078, 5.918], [2.55, 5.073, 7.998], [4.798, 6.534, 8.142], [8.348, 6.799, 10.348], [4.204, 4.267, 10.452], [6.364, 1.635, 5.853], [6.699, 4.277, 10.157], [6.475, 1.238, 7.436], [7.984, 3.377, 10.5], [3.366, 1.736, 6.207], [7.773, 1.135, 8.419], [0.888, 9.844, 7.508], [3.29, 7.086, 11.576], [8.456, 7.984, 7.086], [6.737, 3.186, 5.608], [3.387, 5.704, 12.407], [7.457, 0.037, 9.509], [1.851, 8.677, 5.324], [4.538, 3.206, 19.578], [4.486, 2.146, 23.364], [8.006, 4.68, 18.134], [7.973, 3.304, 19.579], [0.881, 8.626, 19.676], [2.735, 0.997, 23.788], [3.475, 1.835, 15.466], [0.353, 9.515, 17.885], [2.733, 10.063, 22.26], [6.238, 10.062, 22.259], [0.556, 9.473, 14.789], [4.486, 3.399, 21.782], [4.08, 6.885, 18.609], [6.238, 8.689, 23.729], [9.736, 8.688, 23.74], [7.997, 8.651, 21.777], [2.713, 7.123, 16.225], [2.734, 6.25, 23.789], [9.745, 7.361, 19.912], [4.486, 0.674, 21.973], [9.733, 4.808, 22.265], [7.985, 5.927, 21.969], [6.237, 0.997, 23.787], [2.737, 9.431, 20.077], [7.992, 8.442, 19.69], [4.485, 7.396, 23.361], [2.776, 5.541, 17.693], [0.978, 8.65, 21.777], [7.988, 3.401, 21.78], [9.73, 9.949, 20.098], [6.276, 7.282, 19.887], [6.295, 2.051, 19.871], [0.985, 0.678, 21.972], [2.732, 4.81, 22.267], [4.484, 5.924, 21.974], [0.994, 3.406, 19.637], [6.216, 4.556, 20.088], [6.237, 3.438, 23.735], [2.261, 2.065, 18.942], [7.988, 0.677, 21.968], [5.877, 7.028, 16.614], [4.52, 9.017, 14.582], [0.985, 3.399, 21.785], [2.732, 8.69, 23.728], [6.236, 6.249, 23.787], [7.988, 2.144, 23.362], [6.236, 4.81, 22.264], [6.232, 5.939, 18.341], [4.487, 8.649, 21.777], [7.097, 1.286, 13.953], [1.37, 7.061, 18.542], [6.195, 0.521, 18.433], [7.968, 9.817, 18.188], [0.791, 1.459, 16.703], [9.728, 4.625, 20.113], [7.987, 7.396, 23.36], [8.931, 0.598, 16.083], [9.731, 3.436, 23.738], [9.596, 0.594, 18.153], [2.814, 1.13, 17.154], [0.982, 7.397, 23.361], [6.288, 3.505, 15.772], [9.732, 6.245, 23.789], [9.736, 10.058, 22.262], [9.736, 0.993, 23.79], [0.983, 5.925, 21.973], [4.551, 8.438, 19.725], [10.128, 7.066, 16.55], [4.553, 1.67, 18.124], [9.816, 6.03, 18.366], [2.736, 3.439, 23.74], [0.985, 2.143, 23.367], [9.504, 2.2, 13.923], [4.831, 3.739, 13.188], [6.166, 0.307, 16.203], [2.737, 9.668, 16.768], [7.704, 8.775, 14.133], [3.086, 4.61, 15.962], [9.815, 2.154, 19.399], [4.635, 4.482, 18.071], [4.424, 3.521, 15.102], [7.791, 1.922, 17.893], [6.21, 9.828, 20.152], [0.046, 0.834, 14.954], [7.339, 1.873, 15.894], [4.352, 8.313, 16.389], [0.906, 4.601, 18.014], [2.78, 4.463, 20.072], [7.587, 8.814, 10.767], [4.99, 9.373, 18.014], [8.094, 8.12, 16.125], [6.188, 9.905, 14.12], [8.025, 7.103, 18.151], [1.137, 8.366, 16.37]]}, "run_times": ["melt and quench of 2 cells with the learned potential PET-MAD, 64 runs (166 atoms): 2,030 to 5,473 s each on 4 vCPUs (AMD EPYC, Intel Xeon).", "r²SCAN relaxation, 126 runs (166 atoms): 122 to 878 s each on 16 vCPUs (AMD EPYC, Intel Xeon).", "HSE06 single point, 4 runs (166 atoms): 543 to 712 s each on 16 vCPUs (AMD EPYC, Intel Xeon)."]}